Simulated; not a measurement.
{"series": "on several surfaces: first SiH₂(NMe₂)₂ binds at X–H and loses NMe₂ as HNMe₂; and in this step NH₃ replaces the grafted group's NMe₂ with NH₂, releasing HNMe₂", "what_changes": "the surface", "about": "These values are gathered from the members' own records, and the series may have further members that aren't given here. A pair of members is compared in the methods that have both. The methods disagree on it if two put it in opposite orders, each by more than any stated margin, and it's otherwise too close to tell if one is within that margin. Signs are counted likewise. A percentage is null where the mean size is within the margin. Agreement between methods doesn't show that they're right.", "quantities": [{"quantity": "the barrier from the lowest earlier minimum on the surface to the saddle, in eV", "methods_and_checks": ["Plane-wave PAW DFT on slabs in VASP 6.6.1, with no zero-point terms. A learned potential proposed the structures, r²SCAN+rVV10 converged them, and any other method is a single point on those. This sort of step missed our check against measurements. Against 4 measured apparent activation energies, of silanes with silica's OH and of water with Al–CH₃, with zero-point terms added, r²SCAN+rVV10 was off by 0.27 eV on average (31% of their mean size), and too low in 2. On the same structures the error was 0.26 eV (30%) in HSE06-D3(BJ), 0.28 eV (33%) in rev-vdW-DF2, 0.48 eV (56%) in RPBE. Of 5 differences over 0.3 eV between those cases, r²SCAN+rVV10 had the right sign in 3, and was off by 0.45 eV (55%) on average. One reference was measured in supercritical CO₂, and one is our slope through two measured rates. No barrier of a metal precursor, or on a nitride, was checked. As a rough test of energies, one molecule's ligand exchanges in r²SCAN+rVV10 released this share of a whole cycle's measured heat, which includes the film's condensation: 72% for Al₂O₃. These checks, and any counts of repeated searches, are from calculations in our DFT code, another code. On our DFT code's structures for 81 cases, VASP's barriers and energies differed from that code's by a mean 0.016 eV in r²SCAN+rVV10 (1.4% of their mean size), by 0.009 eV or less in HSE06-D3(BJ) and RPBE (under 1%), and by 0.031 eV in rev-vdW-DF2 (3%). In the 38 quickest of 64 cases that were repeated whole, r²SCAN+rVV10's values differed by a median 0.013 eV (1%). But three of those searches ended with another path or site, and had values up to fourfold, or 1.5 eV, apart. RPBE has no dispersion term, so can put a state that dispersion binds, as it does a large adsorbed molecule, far too high. The methods' agreement is therefore also counted without it. A value “on a cluster” is a hybrid's on the slab, corrected to the named method on a cluster that is cut from it, and so isn't independent of that hybrid's."], "members": [{"member": "α-cristobalite SiO₂(101) with 4.9 single silanols per nm²", "note": "Its own record lists a doubt.", "r²SCAN+rVV10": 0.69, "CCSD(T) on a cluster": 0.81, "HSE06-D3(BJ)": 0.76, "rev-vdW-DF2": 0.72, "RPBE": 1.0, "ωB97M-V on a cluster": 0.81}, {"member": "β-Si₃N₄(0001) with 6.0 NH₂ and 6.0 NH per nm²", "r²SCAN+rVV10": 1.4, "CCSD(T) on a cluster": 1.58, "HSE06-D3(BJ)": 1.46, "rev-vdW-DF2": 1.35, "RPBE": 1.61, "ωB97M-V on a cluster": 1.55}], "agreement": {"margin": 0.03, "all methods but CCSD(T) on a cluster and RPBE and ωB97M-V on a cluster": {"on_each_member's_sign": {"agree": 2, "disagree": 0}, "on_each_pair's_order": {"agree": 1, "disagree": 0}}, "all methods": {"on_each_member's_sign": {"agree": 2, "disagree": 0}, "on_each_pair's_order": {"agree": 1, "disagree": 0}}, "HSE06-D3(BJ) against r²SCAN+rVV10": {"on_each_member's_sign": {"agree": 2, "disagree": 0}, "on_each_pair's_order": {"agree": 1, "disagree": 0}, "mean_difference": 0.065, "mean_absolute_difference_as_percent_of_the_mean_size": 6.2, "mean_absolute_difference_in_changes_between_members_as_percent_of_their_mean_size": 1.4}, "rev-vdW-DF2 against r²SCAN+rVV10": {"on_each_member's_sign": {"agree": 2, "disagree": 0}, "on_each_pair's_order": {"agree": 1, "disagree": 0}, "mean_difference": -0.01, "mean_absolute_difference_as_percent_of_the_mean_size": 3.8, "mean_absolute_difference_in_changes_between_members_as_percent_of_their_mean_size": 11.3}, "CCSD(T) on a cluster against r²SCAN+rVV10": {"on_each_member's_sign": {"agree": 2, "disagree": 0}, "on_each_pair's_order": {"agree": 1, "disagree": 0}, "mean_difference": 0.15, "mean_absolute_difference_as_percent_of_the_mean_size": 14.4, "mean_absolute_difference_in_changes_between_members_as_percent_of_their_mean_size": 8.5}, "RPBE against r²SCAN+rVV10": {"on_each_member's_sign": {"agree": 2, "disagree": 0}, "on_each_pair's_order": {"agree": 1, "disagree": 0}, "mean_difference": 0.26, "mean_absolute_difference_as_percent_of_the_mean_size": 24.9, "mean_absolute_difference_in_changes_between_members_as_percent_of_their_mean_size": 14.1}, "ωB97M-V on a cluster against r²SCAN+rVV10": {"on_each_member's_sign": {"agree": 2, "disagree": 0}, "on_each_pair's_order": {"agree": 1, "disagree": 0}, "mean_difference": 0.135, "mean_absolute_difference_as_percent_of_the_mean_size": 12.9, "mean_absolute_difference_in_changes_between_members_as_percent_of_their_mean_size": 4.2}}}, {"quantity": "the largest rise on the whole way from the reactants to the products, any desorption included, in eV", "methods_and_checks": ["Plane-wave PAW DFT on slabs in VASP 6.6.1, with no zero-point terms. A learned potential proposed the structures, r²SCAN+rVV10 converged them, and any other method is a single point on those. This sort of step missed our check against measurements. Against 4 measured apparent activation energies, of silanes with silica's OH and of water with Al–CH₃, with zero-point terms added, r²SCAN+rVV10 was off by 0.27 eV on average (31% of their mean size), and too low in 2. On the same structures the error was 0.26 eV (30%) in HSE06-D3(BJ), 0.28 eV (33%) in rev-vdW-DF2, 0.48 eV (56%) in RPBE. Of 5 differences over 0.3 eV between those cases, r²SCAN+rVV10 had the right sign in 3, and was off by 0.45 eV (55%) on average. One reference was measured in supercritical CO₂, and one is our slope through two measured rates. No barrier of a metal precursor, or on a nitride, was checked. As a rough test of energies, one molecule's ligand exchanges in r²SCAN+rVV10 released this share of a whole cycle's measured heat, which includes the film's condensation: 72% for Al₂O₃. These checks, and any counts of repeated searches, are from calculations in our DFT code, another code. On our DFT code's structures for 81 cases, VASP's barriers and energies differed from that code's by a mean 0.016 eV in r²SCAN+rVV10 (1.4% of their mean size), by 0.009 eV or less in HSE06-D3(BJ) and RPBE (under 1%), and by 0.031 eV in rev-vdW-DF2 (3%). In the 38 quickest of 64 cases that were repeated whole, r²SCAN+rVV10's values differed by a median 0.013 eV (1%). But three of those searches ended with another path or site, and had values up to fourfold, or 1.5 eV, apart. RPBE has no dispersion term, so can put a state that dispersion binds, as it does a large adsorbed molecule, far too high. The methods' agreement is therefore also counted without it. A value “on a cluster” is a hybrid's on the slab, corrected to the named method on a cluster that is cut from it, and so isn't independent of that hybrid's."], "members": [{"member": "α-cristobalite SiO₂(101) with 4.9 single silanols per nm²", "note": "Its own record lists a doubt.", "r²SCAN+rVV10": 0.77, "CCSD(T) on a cluster": 0.81, "HSE06-D3(BJ)": 0.76, "rev-vdW-DF2": 0.78, "RPBE": 1.0, "ωB97M-V on a cluster": 0.81}, {"member": "β-Si₃N₄(0001) with 6.0 NH₂ and 6.0 NH per nm²", "r²SCAN+rVV10": 1.4, "CCSD(T) on a cluster": 1.58, "HSE06-D3(BJ)": 1.46, "rev-vdW-DF2": 1.35, "RPBE": 1.61, "ωB97M-V on a cluster": 1.55}], "agreement": {"margin": 0.03, "all methods but CCSD(T) on a cluster and RPBE and ωB97M-V on a cluster": {"on_each_member's_sign": {"agree": 2, "disagree": 0}, "on_each_pair's_order": {"agree": 1, "disagree": 0}}, "all methods": {"on_each_member's_sign": {"agree": 2, "disagree": 0}, "on_each_pair's_order": {"agree": 1, "disagree": 0}}, "HSE06-D3(BJ) against r²SCAN+rVV10": {"on_each_member's_sign": {"agree": 2, "disagree": 0}, "on_each_pair's_order": {"agree": 1, "disagree": 0}, "mean_difference": 0.025, "mean_absolute_difference_as_percent_of_the_mean_size": 3.2, "mean_absolute_difference_in_changes_between_members_as_percent_of_their_mean_size": 11.1}, "rev-vdW-DF2 against r²SCAN+rVV10": {"on_each_member's_sign": {"agree": 2, "disagree": 0}, "on_each_pair's_order": {"agree": 1, "disagree": 0}, "mean_difference": -0.02, "mean_absolute_difference_as_percent_of_the_mean_size": 2.8, "mean_absolute_difference_in_changes_between_members_as_percent_of_their_mean_size": 9.5}, "CCSD(T) on a cluster against r²SCAN+rVV10": {"on_each_member's_sign": {"agree": 2, "disagree": 0}, "on_each_pair's_order": {"agree": 1, "disagree": 0}, "mean_difference": 0.11, "mean_absolute_difference_as_percent_of_the_mean_size": 10.1, "mean_absolute_difference_in_changes_between_members_as_percent_of_their_mean_size": 22.2}, "RPBE against r²SCAN+rVV10": {"on_each_member's_sign": {"agree": 2, "disagree": 0}, "on_each_pair's_order": {"agree": 1, "disagree": 0}, "mean_difference": 0.22, "mean_absolute_difference_as_percent_of_the_mean_size": 20.3, "mean_absolute_difference_in_changes_between_members_as_percent_of_their_mean_size": 3.2}, "ωB97M-V on a cluster against r²SCAN+rVV10": {"on_each_member's_sign": {"agree": 2, "disagree": 0}, "on_each_pair's_order": {"agree": 1, "disagree": 0}, "mean_difference": 0.095, "mean_absolute_difference_as_percent_of_the_mean_size": 8.8, "mean_absolute_difference_in_changes_between_members_as_percent_of_their_mean_size": 17.5}}}, {"quantity": "the saddle's energy from the gas, in eV", "methods_and_checks": ["Plane-wave PAW DFT on slabs in VASP 6.6.1, with no zero-point terms. A learned potential proposed the structures, r²SCAN+rVV10 converged them, and any other method is a single point on those. This sort of step missed our check against measurements. Against 4 measured apparent activation energies, of silanes with silica's OH and of water with Al–CH₃, with zero-point terms added, r²SCAN+rVV10 was off by 0.27 eV on average (31% of their mean size), and too low in 2. On the same structures the error was 0.26 eV (30%) in HSE06-D3(BJ), 0.28 eV (33%) in rev-vdW-DF2, 0.48 eV (56%) in RPBE. Of 5 differences over 0.3 eV between those cases, r²SCAN+rVV10 had the right sign in 3, and was off by 0.45 eV (55%) on average. One reference was measured in supercritical CO₂, and one is our slope through two measured rates. No barrier of a metal precursor, or on a nitride, was checked. As a rough test of energies, one molecule's ligand exchanges in r²SCAN+rVV10 released this share of a whole cycle's measured heat, which includes the film's condensation: 72% for Al₂O₃. These checks, and any counts of repeated searches, are from calculations in our DFT code, another code. On our DFT code's structures for 81 cases, VASP's barriers and energies differed from that code's by a mean 0.016 eV in r²SCAN+rVV10 (1.4% of their mean size), by 0.009 eV or less in HSE06-D3(BJ) and RPBE (under 1%), and by 0.031 eV in rev-vdW-DF2 (3%). In the 38 quickest of 64 cases that were repeated whole, r²SCAN+rVV10's values differed by a median 0.013 eV (1%). But three of those searches ended with another path or site, and had values up to fourfold, or 1.5 eV, apart. RPBE has no dispersion term, so can put a state that dispersion binds, as it does a large adsorbed molecule, far too high. The methods' agreement is therefore also counted without it. A value “on a cluster” is a hybrid's on the slab, corrected to the named method on a cluster that is cut from it, and so isn't independent of that hybrid's."], "members": [{"member": "α-cristobalite SiO₂(101) with 4.9 single silanols per nm²", "note": "Its own record lists a doubt.", "r²SCAN+rVV10": 0.04, "CCSD(T) on a cluster": 0.24, "HSE06-D3(BJ)": 0.11, "rev-vdW-DF2": 0.09, "RPBE": 0.65, "ωB97M-V on a cluster": 0.22}, {"member": "β-Si₃N₄(0001) with 6.0 NH₂ and 6.0 NH per nm²", "r²SCAN+rVV10": 1.13, "CCSD(T) on a cluster": 1.31, "HSE06-D3(BJ)": 1.17, "rev-vdW-DF2": 1.08, "RPBE": 1.55, "ωB97M-V on a cluster": 1.28}], "agreement": {"margin": 0.03, "all methods but CCSD(T) on a cluster and RPBE and ωB97M-V on a cluster": {"on_each_member's_sign": {"agree": 2, "disagree": 0}, "on_each_pair's_order": {"agree": 1, "disagree": 0}}, "all methods": {"on_each_member's_sign": {"agree": 2, "disagree": 0}, "on_each_pair's_order": {"agree": 1, "disagree": 0}}, "HSE06-D3(BJ) against r²SCAN+rVV10": {"on_each_member's_sign": {"agree": 2, "disagree": 0}, "on_each_pair's_order": {"agree": 1, "disagree": 0}, "mean_difference": 0.055, "mean_absolute_difference_as_percent_of_the_mean_size": 9.4, "mean_absolute_difference_in_changes_between_members_as_percent_of_their_mean_size": 2.8}, "rev-vdW-DF2 against r²SCAN+rVV10": {"on_each_member's_sign": {"agree": 2, "disagree": 0}, "on_each_pair's_order": {"agree": 1, "disagree": 0}, "mean_difference": 0.0, "mean_absolute_difference_as_percent_of_the_mean_size": 8.5, "mean_absolute_difference_in_changes_between_members_as_percent_of_their_mean_size": 9.2}, "CCSD(T) on a cluster against r²SCAN+rVV10": {"on_each_member's_sign": {"agree": 2, "disagree": 0}, "on_each_pair's_order": {"agree": 1, "disagree": 0}, "mean_difference": 0.19, "mean_absolute_difference_as_percent_of_the_mean_size": 32.5, "mean_absolute_difference_in_changes_between_members_as_percent_of_their_mean_size": 1.8}, "RPBE against r²SCAN+rVV10": {"on_each_member's_sign": {"agree": 2, "disagree": 0}, "on_each_pair's_order": {"agree": 1, "disagree": 0}, "mean_difference": 0.515, "mean_absolute_difference_as_percent_of_the_mean_size": 88.0, "mean_absolute_difference_in_changes_between_members_as_percent_of_their_mean_size": 17.4}, "ωB97M-V on a cluster against r²SCAN+rVV10": {"on_each_member's_sign": {"agree": 2, "disagree": 0}, "on_each_pair's_order": {"agree": 1, "disagree": 0}, "mean_difference": 0.165, "mean_absolute_difference_as_percent_of_the_mean_size": 28.2, "mean_absolute_difference_in_changes_between_members_as_percent_of_their_mean_size": 2.8}}}, {"quantity": "the adsorption energy, in eV", "methods_and_checks": ["Plane-wave PAW DFT on slabs in VASP 6.6.1, with no zero-point terms. A learned potential proposed the structures, r²SCAN+rVV10 converged them, and any other method is a single point on those. This sort of step missed our check against measurements. Against 4 measured apparent activation energies, of silanes with silica's OH and of water with Al–CH₃, with zero-point terms added, r²SCAN+rVV10 was off by 0.27 eV on average (31% of their mean size), and too low in 2. On the same structures the error was 0.26 eV (30%) in HSE06-D3(BJ), 0.28 eV (33%) in rev-vdW-DF2, 0.48 eV (56%) in RPBE. Of 5 differences over 0.3 eV between those cases, r²SCAN+rVV10 had the right sign in 3, and was off by 0.45 eV (55%) on average. One reference was measured in supercritical CO₂, and one is our slope through two measured rates. No barrier of a metal precursor, or on a nitride, was checked. As a rough test of energies, one molecule's ligand exchanges in r²SCAN+rVV10 released this share of a whole cycle's measured heat, which includes the film's condensation: 72% for Al₂O₃. These checks, and any counts of repeated searches, are from calculations in our DFT code, another code. On our DFT code's structures for 81 cases, VASP's barriers and energies differed from that code's by a mean 0.016 eV in r²SCAN+rVV10 (1.4% of their mean size), by 0.009 eV or less in HSE06-D3(BJ) and RPBE (under 1%), and by 0.031 eV in rev-vdW-DF2 (3%). In the 38 quickest of 64 cases that were repeated whole, r²SCAN+rVV10's values differed by a median 0.013 eV (1%). But three of those searches ended with another path or site, and had values up to fourfold, or 1.5 eV, apart. RPBE has no dispersion term, so can put a state that dispersion binds, as it does a large adsorbed molecule, far too high. The methods' agreement is therefore also counted without it. A value “on a cluster” is a hybrid's on the slab, corrected to the named method on a cluster that is cut from it, and so isn't independent of that hybrid's."], "members": [{"member": "α-cristobalite SiO₂(101) with 4.9 single silanols per nm²", "note": "Its own record lists a doubt.", "r²SCAN+rVV10": -0.65, "CCSD(T) on a cluster": -0.57, "HSE06-D3(BJ)": -0.65, "rev-vdW-DF2": -0.63, "RPBE": -0.34, "ωB97M-V on a cluster": -0.59}, {"member": "β-Si₃N₄(0001) with 6.0 NH₂ and 6.0 NH per nm²", "r²SCAN+rVV10": -0.28, "CCSD(T) on a cluster": -0.27, "HSE06-D3(BJ)": -0.29, "rev-vdW-DF2": -0.27, "RPBE": -0.07, "ωB97M-V on a cluster": -0.27}], "agreement": {"margin": 0.03, "all methods but CCSD(T) on a cluster and RPBE and ωB97M-V on a cluster": {"on_each_member's_sign": {"agree": 2, "disagree": 0}, "on_each_pair's_order": {"agree": 1, "disagree": 0}}, "all methods": {"on_each_member's_sign": {"agree": 2, "disagree": 0}, "on_each_pair's_order": {"agree": 1, "disagree": 0}}, "HSE06-D3(BJ) against r²SCAN+rVV10": {"on_each_member's_sign": {"agree": 2, "disagree": 0}, "on_each_pair's_order": {"agree": 1, "disagree": 0}, "mean_difference": -0.005, "mean_absolute_difference_as_percent_of_the_mean_size": 1.1, "mean_absolute_difference_in_changes_between_members_as_percent_of_their_mean_size": 2.7}, "rev-vdW-DF2 against r²SCAN+rVV10": {"on_each_member's_sign": {"agree": 2, "disagree": 0}, "on_each_pair's_order": {"agree": 1, "disagree": 0}, "mean_difference": 0.015, "mean_absolute_difference_as_percent_of_the_mean_size": 3.2, "mean_absolute_difference_in_changes_between_members_as_percent_of_their_mean_size": 2.7}, "CCSD(T) on a cluster against r²SCAN+rVV10": {"on_each_member's_sign": {"agree": 2, "disagree": 0}, "on_each_pair's_order": {"agree": 1, "disagree": 0}, "mean_difference": 0.045, "mean_absolute_difference_as_percent_of_the_mean_size": 9.7, "mean_absolute_difference_in_changes_between_members_as_percent_of_their_mean_size": 18.9}, "RPBE against r²SCAN+rVV10": {"on_each_member's_sign": {"agree": 2, "disagree": 0}, "on_each_pair's_order": {"agree": 1, "disagree": 0}, "mean_difference": 0.26, "mean_absolute_difference_as_percent_of_the_mean_size": 55.9, "mean_absolute_difference_in_changes_between_members_as_percent_of_their_mean_size": 27.0}, "ωB97M-V on a cluster against r²SCAN+rVV10": {"on_each_member's_sign": {"agree": 2, "disagree": 0}, "on_each_pair's_order": {"agree": 1, "disagree": 0}, "mean_difference": 0.035, "mean_absolute_difference_as_percent_of_the_mean_size": 7.5, "mean_absolute_difference_in_changes_between_members_as_percent_of_their_mean_size": 13.5}}}, {"quantity": "the reaction energy, in eV", "methods_and_checks": ["Plane-wave PAW DFT on slabs in VASP 6.6.1, with no zero-point terms. A learned potential proposed the structures, r²SCAN+rVV10 converged them, and any other method is a single point on those. This sort of step missed our check against measurements. Against 4 measured apparent activation energies, of silanes with silica's OH and of water with Al–CH₃, with zero-point terms added, r²SCAN+rVV10 was off by 0.27 eV on average (31% of their mean size), and too low in 2. On the same structures the error was 0.26 eV (30%) in HSE06-D3(BJ), 0.28 eV (33%) in rev-vdW-DF2, 0.48 eV (56%) in RPBE. Of 5 differences over 0.3 eV between those cases, r²SCAN+rVV10 had the right sign in 3, and was off by 0.45 eV (55%) on average. One reference was measured in supercritical CO₂, and one is our slope through two measured rates. No barrier of a metal precursor, or on a nitride, was checked. As a rough test of energies, one molecule's ligand exchanges in r²SCAN+rVV10 released this share of a whole cycle's measured heat, which includes the film's condensation: 72% for Al₂O₃. These checks, and any counts of repeated searches, are from calculations in our DFT code, another code. On our DFT code's structures for 81 cases, VASP's barriers and energies differed from that code's by a mean 0.016 eV in r²SCAN+rVV10 (1.4% of their mean size), by 0.009 eV or less in HSE06-D3(BJ) and RPBE (under 1%), and by 0.031 eV in rev-vdW-DF2 (3%). In the 38 quickest of 64 cases that were repeated whole, r²SCAN+rVV10's values differed by a median 0.013 eV (1%). But three of those searches ended with another path or site, and had values up to fourfold, or 1.5 eV, apart. RPBE has no dispersion term, so can put a state that dispersion binds, as it does a large adsorbed molecule, far too high. The methods' agreement is therefore also counted without it. A value “on a cluster” is a hybrid's on the slab, corrected to the named method on a cluster that is cut from it, and so isn't independent of that hybrid's."], "members": [{"member": "α-cristobalite SiO₂(101) with 4.9 single silanols per nm²", "note": "Its own record lists a doubt.", "r²SCAN+rVV10": 0.01, "HSE06-D3(BJ)": 0.0, "rev-vdW-DF2": 0.06, "RPBE": -0.22}, {"member": "β-Si₃N₄(0001) with 6.0 NH₂ and 6.0 NH per nm²", "r²SCAN+rVV10": 0.12, "CCSD(T) on a cluster": 0.13, "HSE06-D3(BJ)": 0.12, "rev-vdW-DF2": 0.13, "RPBE": -0.18, "ωB97M-V on a cluster": 0.12}], "agreement": {"margin": 0.03, "all methods but RPBE and CCSD(T) on a cluster and ωB97M-V on a cluster": {"on_each_member's_sign": {"agree": 1, "disagree": 0, "too_close_to_tell": 1}, "on_each_pair's_order": {"agree": 1, "disagree": 0}}, "all methods": {"on_each_member's_sign": {"agree": 0, "disagree": 2}, "on_each_pair's_order": {"agree": 1, "disagree": 0}}, "HSE06-D3(BJ) against r²SCAN+rVV10": {"on_each_member's_sign": {"agree": 1, "disagree": 0, "too_close_to_tell": 1}, "on_each_pair's_order": {"agree": 1, "disagree": 0}, "mean_difference": -0.005, "mean_absolute_difference_as_percent_of_the_mean_size": 7.7, "mean_absolute_difference_in_changes_between_members_as_percent_of_their_mean_size": 9.1}, "rev-vdW-DF2 against r²SCAN+rVV10": {"on_each_member's_sign": {"agree": 1, "disagree": 0, "too_close_to_tell": 1}, "on_each_pair's_order": {"agree": 1, "disagree": 0}, "mean_difference": 0.03, "mean_absolute_difference_as_percent_of_the_mean_size": 46.2, "mean_absolute_difference_in_changes_between_members_as_percent_of_their_mean_size": 36.4}, "RPBE against r²SCAN+rVV10": {"on_each_member's_sign": {"agree": 0, "disagree": 1, "too_close_to_tell": 1}, "on_each_pair's_order": {"agree": 1, "disagree": 0}, "mean_difference": -0.265, "mean_absolute_difference_as_percent_of_the_mean_size": 407.7, "mean_absolute_difference_in_changes_between_members_as_percent_of_their_mean_size": 63.6}}}]}